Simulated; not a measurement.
{"formula": "Rb3AmF8", "space_group": "I4/mmm", "property": "refractive index and optical absorption", "method": {"name": "r²SCAN by independent particles, moved to HSE06's gap, without excitons, local fields, phonons or spin–orbit coupling", "program": "dft", "known_error": "We have no test on magnets, and in our tests on 54 other crystals with direct gaps over 1.2 eV, it missed the refractive index measured below the gap by 3% on average."}, "notes": ["Spin–orbit coupling, which is left out, splits a partly filled f shell, and may change the gap and this spectrum markedly.", "The onsets share the error of HSE06's gap. We have no test on such magnets, and in our tests on four magnetic dioxides of actinides HSE06 missed the measured gap by 0.3 eV on average.", "Coordinates of k are in the reciprocal axes of the conventional cell.", "The remaining notes are on the crystal's structure and ground state.", "Nearly all the compounds of Am from which the hull is built are copies of like elements' compounds, so a missing competing phase is likelier than usual.", "A partly filled 5f shell has several states in r²SCAN, and a calculation can end in one that is up to 0.1 eV per atom above the lowest, with another gap and another ranking of the magnetic orders. In our tests against measurement, r²SCAN bound trivalent americium too weakly, by about 0.8 eV for each Am atom, and tetravalent by 0.4. So it can make americium divalent where it really isn't.", "r²SCAN puts the filled 5f levels of americium too high and the empty ones too low, so the real gap may be much wider than r²SCAN's, as it was by 1.5 to 2 eV in our tests of three dioxides.", "r²SCAN can choose the wrong magnetic order, or give one to a crystal that really has none."], "caution": "Some of these results are doubtful; see the notes after them.", "values": {"refractive_index_at_long_wavelengths": 1.58, "electronic_permittivity": 2.49, "refractive_index_at_589_nm": 1.62, "refractive_index_at_589_nm_by_polarisation": {"across c": 1.61, "along c": 1.64}, "birefringence_at_long_wavelengths": 0.014, "birefringence_at_589_nm": 0.026, "abbe_number": null, "onset_of_direct_absorption_at_1_per_μm_eV": 3.13, "onset_above_band_gap_eV": 0.68, "onset_of_direct_absorption_at_10_per_μm_eV": 3.42, "direct_absorption_at_589_nm_per_μm": 0, "efficiency_of_an_ideal_solar_cell_0.5_μm_thick_by_direct_absorption_percent": 2.9}, "structure": {"cell": {"a": 6.111, "c": 12.242}, "sites": [["Rb", "2a", 0, 0, 0], ["Rb", "4d", 0, 0.5, 0.25], ["Am", "2b", 0, 0, 0.5], ["F", "16m", 0.2045, 0.2045, 0.3951]], "relaxed_in": "r²SCAN", "starting_structure": "a guess, made by putting other elements into another crystal's structure, with its cell estimated from like compounds, by learned potentials and a fit to DFT's volumes"}, "ground_state": {"method": "r²SCAN", "program": "dft", "energy_above_hull_meV_per_atom": 0, "magnetic_order": "ferromagnetic", "kind_of_order_is_decided_in_this_method": false}, "notes_on_the_results": {"notes": ["Every transition is moved up by 1.50 eV, which makes the least direct gap 2.50 eV, as in HSE06. The band gap in HSE06 is 2.45 eV, and without phonons nothing is absorbed between the two.", "The transition across r²SCAN's least direct gap, at a point near k = (0.26, 0.26, 0), is forbidden or nearly so: its Kane energy 2|p|²/m is under 0.01 eV. No transition at that point up to 3.0 eV higher has a mean Kane energy of 1 eV.", "Direct absorption that is under 1 per μm, but can still matter in a thick piece, begins at the least direct gap of 2.50 eV.", "Some polarisation reaches 1 per μm at 2.50 eV, but from 2.55 to 3.12 eV none does, and only at 3.13 eV do they all. By axis, it is first reached at 3.13 eV across c and 2.50 eV along c. In between, the strongest absorption falls back to 0.00 per μm, at 2.87 eV.", "Up to 9 eV, the mean ε₂, smoothed by 0.1 eV, has 6 peaks, of which the lowest in energy and the most prominent are 1.3 at 3.8 eV, 2.7 at 5.6 eV, 2.4 at 6.5 eV and 1.7 at 7.9 eV.", "The mean index rises by 0.0379 from 656 to 486 nm, for an Abbe number of 16.4, which doesn't count, since the crystal absorbs at or near those wavelengths.", "Sunlight (AM1.5G) offers 6.8 mA/cm² above the band gap of 2.45 eV, of which a film 500 nm thick on a mirror, with no reflection at its front, absorbs 1.5. With only the radiative loss of a perfect absorber with that gap, a film's efficiency would be 2.9%. That is as uncertain as the absorption near the edge.", "The shift exceeds the gap that it corrects, so the strength of the absorption near the edge is uncertain. Where that absorption is strong, the index is uncertain too, even at long wavelengths. In a magnet one shift for all transitions is crude, and those within an ion's own shell, which colour many such crystals, are missing. With Am, spin–orbit coupling could lower the edge by anything from almost nothing to about 1.2 eV, and no value from this spectrum is corrected for that. If p, d or f levels of Am form a band edge, spin–orbit coupling mixes them, which can brighten a weak or forbidden transition, though not one that parity forbids, and can shrink the spread between polarisations. r²SCAN misplaces the f levels of Am, so the transitions from or to them are unreliable.", "A weaker band lies below the main absorption, and the onset at 1 per μm may be either's.", "The remaining notes are on the crystal's structure and ground state.", "The ground state's moments on americium are the spins alone, without the orbital moments that spin–orbit coupling brings. The real moments on americium, and their order, may be quite different, or they may vanish.", "The magnetic order is undecided, since the lowest states are too close to rank with confidence."]}, "run_times": {"this_property": ["HSE06 single point with band energies, 2 runs (12 atoms, 32 k-points, bands at 4 k-points, spin-polarised): 84 to 99 s each on 16 vCPUs.", "PBEsol+U single point, 2 runs (12 atoms, 16 k-points, spin-polarised): 4 to 11 s each on 4 vCPUs.", "PBEsol+U search for the lowest filling of the orbitals (12 atoms, 16 k-points, spin-polarised, light settings): 1.9 min on 4 vCPUs (Intel Xeon).", "r²SCAN single point with independent-particle optics, 2 runs (12 atoms, 6×6×6 k-mesh, spin-polarised): 92 s (1 k-point for the optics, 30 empty bands) and 12 min (57 empty bands, k·p interpolation between the k-points) on 4 vCPUs (Intel Xeon).", "Together these used 1.9 vCPU-hours."]}}